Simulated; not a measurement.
{"material": "amorphous Mg₀.₆Hf₀.₄O₁.₄ on Si₃Ge", "family": "amorphous insulators on silicon, germanium and other cubic channels", "design": {"channel": "Si3Ge", "host": "Mg", "guest": "Hf", "share": 0.4, "nitrogen": 0}, "what": "one periodic stack of amorphous Mg₀.₆Hf₀.₄O₁.₄ and Si₃Ge(001), with two interfaces", "formula": "Hf22Mg33Ge24O93Si64", "method": "A stack is periodic, with two abrupt interfaces on Si₃Ge(001), and has no native oxide, interlayer, hydrogen or fixed charge. The insulator has just enough extra anions to take the electrons of the faces' cut bonds. The channel is an unstrained, ordered cell of eight atoms, and not a random alloy. The insulator was melted and quenched between the faces by the learned potential PET-MAD, with every mass set to 25 u, under restraints that keep the channel whole, its back bonds free of anions, the anions apart and the film unpolarised. Then r²SCAN relaxed it for up to about eight steps at one k-point, with the channel's inner planes held, and lined up the two sides by the potentials at their atoms. The insulator's edges are medians over 6 cells of the glass alone, which PET-MAD quenched and r²SCAN relaxed. They are from PBE0 with 1/ε∞ of exact exchange, in one snapshot of PET-MAD's zero-point and 300 K vibrations. The channel's edges are HSE06's at r²SCAN's lattice, with the valence edge raised as spin–orbit coupling raises r²SCAN's. The code is our DFT code, but for the channel's lattice and spin–orbit shift and the glass's ε∞, which are VASP's.", "check_against_measurements": {"summary": "This method failed its check, against internal photoemission from one group on 12 channels and photoemission from seven groups on silicon. Between channels, a change in the insulator's conduction edge over the channel's valence edge was 0.68 eV off (root mean square), where 0.5 was allowed and predicting no change gives 0.70. A change of insulator was 0.69 eV off for electrons, against 0.64, and 0.87 for holes, against 0.92. Without silica, both were about twice as far off as predicting no change. Against internal photoemission, the conduction edges of insulators other than silica lay 0.5 eV too low on silicon, on average, and 0.5 eV too high on germanium. Barriers for holes were 0.7 eV too high on average, and Al₂O₃'s and HfO₂'s on silicon 0.9 to 2.3 eV too high. Nine of the alloy channels weren't compared, SiGe among them. The channel's gap, which the barrier for electrons subtracts, is unchecked, as are the density, the permittivity and the bonds.", "properties": {}}, "caveats": ["The potential feels no long-range field, and it sets where the ions near the interface end up, and so the interface's dipole. Melting eight pairs again in r²SCAN moved their mean barriers by up to 0.7 eV, and the standard errors leave that out.", "A stack has a gap if r²SCAN gives it over 0.3 eV at its one k-point. The others are averaged in, and the mean is unsound if they are the majority.", "By our own rule, a cell is partly crystallised if its cations' strongest Bragg peak is over half a perfect crystal's. Glassy ones have 0.15 to 0.4 of it, and some lie between.", "The hybrid's gaps of these glasses can miss those of real films by about 2 eV either way. Silica's is 9.9 eV against a measured 8.9 (Afanas'ev and Stesmans, 2000)."], "against_photoemission": "This very pair wasn't compared. In the check's MgO on Si, the insulator's conduction edge over the channel's valence edge is 0.80 eV below one group's measured value, and the barrier for holes is 0.31 eV above what follows from that group's gap of the insulator. This design may miss by another amount.", "this_stack": {"electron_barrier_ev": 2.434, "hole_barrier_ev": 2.865, "r2scan_gap_at_one_k_point_ev": 1.058}, "mean_of_all_stacks": {"electron_barrier_ev": 2.168, "hole_barrier_ev": 3.132, "percent_with_a_gap": 100.0}, "partly_crystallised": false, "strongest_bragg_peak_of_the_cations": 0.225, "mean_atom_of_the_channel_faces": {"bonds_to_insulator_anions": 2.0, "bonds_to_insulator_cations": 0.125, "bonds_along_the_face": 0.0, "share_with_under_four_bonds": 0.0}, "largest_force_left_ev_angstrom": 0.638, "quench_ps": 13.8, "structure_from_learned_potential": {"lattice_angstrom": [[10.99, 0.0, 0.0], [0.0, 10.99, 0.0], [0.0, 0.0, 31.654]], "sites_fractional": [["Si", 0.009, 0.0307, 0.4315], ["Si", 0.2249, 0.2153, 0.4304], ["Si", 0.9946, 0.4817, 0.4325], ["Si", 0.2808, 0.7804, 0.4432], ["Si", 0.4733, 0.998, 0.4412], ["Si", 0.7852, 0.2831, 0.4396], ["Si", 0.517, 0.5348, 0.4345], ["Si", 0.7313, 0.7271, 0.4389], ["Ge", 0.1258, 0.3684, 0.3884], ["Si", 0.3733, 0.1181, 0.3899], ["Ge", 0.1225, 0.8712, 0.3971], ["Si", 0.3786, 0.643, 0.3927], ["Ge", 0.6239, 0.3757, 0.3971], ["Si", 0.875, 0.1416, 0.3898], ["Ge", 0.6222, 0.8812, 0.3986], ["Si", 0.8762, 0.626, 0.3938], ["Si", 0.9999, 0.2513, 0.3444], ["Ge", 0.2462, 0.9941, 0.3474], ["Si", 0.9997, 0.7492, 0.3497], ["Ge", 0.2555, 0.5062, 0.3485], ["Si", 0.5001, 0.2501, 0.3497], ["Ge", 0.7495, 0.0024, 0.3499], ["Si", 0.5048, 0.7585, 0.3483], ["Ge", 0.7498, 0.5, 0.3488], ["Si", 0.1236, 0.1264, 0.3038], ["Si", 0.3764, 0.3736, 0.3038], ["Si", 0.1236, 0.6264, 0.3038], ["Si", 0.3764, 0.8736, 0.3038], ["Si", 0.6236, 0.1264, 0.3038], ["Si", 0.8764, 0.3736, 0.3038], ["Si", 0.6236, 0.6264, 0.3038], ["Si", 0.8764, 0.8736, 0.3038], ["Si", 0.9986, 0.0014, 0.2614], ["Si", 0.2514, 0.2486, 0.2614], ["Si", 0.9986, 0.5014, 0.2614], ["Si", 0.2514, 0.7486, 0.2614], ["Si", 0.4986, 0.0014, 0.2614], ["Si", 0.7514, 0.2486, 0.2614], ["Si", 0.4986, 0.5014, 0.2614], ["Si", 0.7514, 0.7486, 0.2614], ["Ge", 0.1236, 0.3736, 0.218], ["Si", 0.3764, 0.1264, 0.218], ["Ge", 0.1236, 0.8736, 0.218], ["Si", 0.3764, 0.6264, 0.218], ["Ge", 0.6236, 0.3736, 0.218], ["Si", 0.8764, 0.1264, 0.218], ["Ge", 0.6236, 0.8736, 0.218], ["Si", 0.8764, 0.6264, 0.218], ["Si", 0.9986, 0.2486, 0.1736], ["Ge", 0.2514, 0.0014, 0.1736], ["Si", 0.9986, 0.7486, 0.1736], ["Ge", 0.2514, 0.5014, 0.1736], ["Si", 0.4986, 0.2486, 0.1736], ["Ge", 0.7514, 0.0014, 0.1736], ["Si", 0.4986, 0.7486, 0.1736], ["Ge", 0.7514, 0.5014, 0.1736], ["Si", 0.1236, 0.1264, 0.1302], ["Si", 0.3764, 0.3736, 0.1302], ["Si", 0.1236, 0.6264, 0.1302], ["Si", 0.3764, 0.8736, 0.1302], ["Si", 0.6236, 0.1264, 0.1302], ["Si", 0.8764, 0.3736, 0.1302], ["Si", 0.6236, 0.6264, 0.1302], ["Si", 0.8764, 0.8736, 0.1302], ["Si", 0.0017, 0.0031, 0.0891], ["Si", 0.253, 0.2493, 0.0864], ["Si", 0.005, 0.4971, 0.0867], ["Si", 0.253, 0.7492, 0.0865], ["Si", 0.4953, 0.0061, 0.0857], ["Si", 0.7514, 0.2499, 0.0865], ["Si", 0.5005, 0.4985, 0.0895], ["Si", 0.7467, 0.7529, 0.0892], ["Ge", 0.1279, 0.369, 0.0392], ["Si", 0.3857, 0.1421, 0.0408], ["Ge", 0.1288, 0.8826, 0.0456], ["Si", 0.3839, 0.6226, 0.0454], ["Ge", 0.6232, 0.3779, 0.045], ["Si", 0.8923, 0.1356, 0.0448], ["Ge", 0.6174, 0.8715, 0.0432], ["Si", 0.878, 0.6306, 0.0499], ["Si", 0.0256, 0.2297, 0.9921], ["Ge", 0.2439, 0.0191, 0.998], ["Si", 0.9861, 0.767, 0.0074], ["Ge", 0.2768, 0.4899, 0.9958], ["Si", 0.5043, 0.2719, 0.9862], ["Ge", 0.784, 0.9801, 0.0081], ["Si", 0.5261, 0.7145, 0.9995], ["Ge", 0.7567, 0.5154, 0.0034], ["O", 0.5917, 0.479, 0.9074], ["Mg", 0.7586, 0.3201, 0.6826], ["Mg", 0.4701, 0.1092, 0.8382], ["O", 0.4683, 0.7258, 0.9528], ["Hf", 0.2826, 0.391, 0.7321], ["O", 0.4155, 0.1775, 0.6498], ["O", 0.3026, 0.975, 0.6668], ["O", 0.2979, 0.93, 0.9561], ["O", 0.772, 0.811, 0.5697], ["O", 0.9391, 0.7475, 0.7196], ["O", 0.5636, 0.9403, 0.9105], ["O", 0.0964, 0.0984, 0.6268], ["Hf", 0.8006, 0.7247, 0.762], ["O", 0.6111, 0.5771, 0.5563], ["O", 0.7092, 0.8723, 0.7299], ["O", 0.8502, 0.8119, 0.816], ["O", 0.4054, 0.2569, 0.743], ["O", 0.802, 0.9992, 0.6368], ["Mg", 0.0996, 0.6539, 0.5128], ["O", 0.4108, 0.389, 0.974], ["Mg", 0.7314, 0.1119, 0.8249], ["O", 0.6771, 0.3429, 0.6274], ["O", 0.5011, 0.0281, 0.7278], ["O", 0.0154, 0.7859, 0.6403], ["O", 0.3778, 0.7908, 0.792], ["O", 0.0586, 0.7004, 0.9705], ["Hf", 0.8926, 0.1507, 0.7352], ["Hf", 0.6529, 0.3755, 0.8583], ["O", 0.1855, 0.7622, 0.7112], ["O", 0.8044, 0.9993, 0.8703], ["Mg", 0.7866, 0.3566, 0.9446], ["Mg", 0.7543, 0.6572, 0.5346], ["O", 0.7221, 0.1552, 0.7153], ["O", 0.5058, 0.7332, 0.8722], ["Mg", 0.9776, 0.437, 0.5892], ["O", 0.2539, 0.5571, 0.9459], ["O", 0.6811, 0.2779, 0.8004], ["Hf", 0.4634, 0.4821, 0.5403], ["Mg", 0.8829, 0.1697, 0.5241], ["Hf", 0.3365, 0.1009, 0.7145], ["O", 0.592, 0.9935, 0.8113], ["Mg", 0.1984, 0.1714, 0.8113], ["O", 0.8527, 0.5609, 0.5729], ["Hf", 0.6682, 0.9507, 0.5911], ["Mg", 0.7409, 0.4449, 0.7682], ["O", 0.7523, 0.2291, 0.4857], ["O", 0.9595, 0.3022, 0.9542], ["Hf", 0.5218, 0.2729, 0.6091], ["O", 0.5549, 0.1041, 0.5825], ["O", 0.3581, 0.2455, 0.8327], ["Mg", 0.9967, 0.3982, 0.8947], ["Hf", 0.9611, 0.9509, 0.8364], ["O", 0.332, 0.5294, 0.7826], ["Mg", 0.6239, 0.6565, 0.9166], ["O", 0.5024, 0.861, 0.572], ["Mg", 0.338, 0.2402, 0.5289], ["Hf", 0.057, 0.6383, 0.682], ["Mg", 0.8798, 0.6626, 0.8526], ["O", 0.6273, 0.3922, 0.7166], ["O", 0.5043, 0.0761, 0.4821], ["O", 0.6079, 0.5053, 0.816], ["Mg", 0.8408, 0.8839, 0.9197], ["O", 0.9782, 0.0024, 0.7131], ["O", 0.6473, 0.6357, 0.9859], ["O", 0.3801, 0.5237, 0.8635], ["O", 0.4219, 0.4243, 0.605], ["O", 0.7864, 0.7666, 0.4851], ["O", 0.6444, 0.2673, 0.9636], ["Hf", 0.5614, 0.5643, 0.6988], ["O", 0.0063, 0.7828, 0.5364], ["Mg", 0.047, 0.3626, 0.6768], ["Mg", 0.5836, 0.2418, 0.7473], ["O", 0.9157, 0.27, 0.5745], ["Mg", 0.2301, 0.2174, 0.6322], ["Mg", 0.4167, 0.503, 0.9219], ["Hf", 0.2757, 0.4021, 0.8339], ["Hf", 0.5431, 0.8708, 0.7618], ["Hf", 0.3988, 0.8602, 0.9076], ["O", 0.6114, 0.6151, 0.6422], ["O", 0.0875, 0.5278, 0.4697], ["O", 0.7141, 0.5952, 0.7321], ["Hf", 0.9296, 0.1345, 0.6163], ["O", 0.6281, 0.6225, 0.4535], ["O", 0.8841, 0.8596, 0.9861], ["O", 0.8918, 0.3858, 0.4514], ["O", 0.2634, 0.8872, 0.5887], ["O", 0.76, 0.7402, 0.8937], ["O", 0.3798, 0.8868, 0.457], ["O", 0.7511, 0.043, 0.5418], ["Hf", 0.2458, 0.9028, 0.8211], ["O", 0.9577, 0.5111, 0.6514], ["O", 0.2081, 0.6374, 0.6424], ["O", 0.2977, 0.1328, 0.5761], ["O", 0.8963, 0.3361, 0.7438], ["O", 0.764, 0.0308, 0.9557], ["O", 0.3665, 0.9831, 0.8612], ["O", 0.8807, 0.5661, 0.7945], ["Hf", 0.6167, 0.102, 0.9269], ["Hf", 0.8814, 0.9027, 0.5243], ["O", 0.4643, 0.1485, 0.9588], ["Hf", 0.1111, 0.702, 0.9101], ["O", 0.9276, 0.0006, 0.4729], ["O", 0.817, 0.3744, 0.8836], ["O", 0.1227, 0.0394, 0.8422], ["Mg", 0.6153, 0.1545, 0.5193], ["O", 0.1143, 0.4912, 0.7193], ["O", 0.2626, 0.0357, 0.7696], ["Mg", 0.5264, 0.695, 0.5964], ["O", 0.3755, 0.6343, 0.5676], ["Mg", 0.0722, 0.8696, 0.7397], ["O", 0.1236, 0.1246, 0.9795], ["O", 0.2487, 0.7797, 0.8761], ["O", 0.5601, 0.9439, 0.6437], ["Mg", 0.346, 0.7962, 0.5424], ["O", 0.6042, 0.194, 0.8729], ["O", 0.1465, 0.3725, 0.6216], ["O", 0.4333, 0.4982, 0.476], ["O", 0.3816, 0.5112, 0.7003], ["O", 0.5148, 0.3016, 0.5416], ["O", 0.0113, 0.5777, 0.8847], ["O", 0.2493, 0.7293, 0.4907], ["O", 0.1192, 0.1216, 0.4486], ["O", 0.0963, 0.5677, 0.5666], ["O", 0.8921, 0.0857, 0.7945], ["O", 0.4915, 0.7197, 0.7246], ["Mg", 0.9696, 0.6914, 0.5893], ["O", 0.6268, 0.7446, 0.7991], ["Mg", 0.0107, 0.4477, 0.7707], ["Mg", 0.1496, 0.0192, 0.5747], ["O", 0.0848, 0.8441, 0.7996], ["O", 0.9996, 0.8365, 0.8912], ["O", 0.2848, 0.42, 0.5383], ["Hf", 0.4739, 0.6318, 0.8208], ["Hf", 0.243, 0.5129, 0.5986], ["Mg", 0.25, 0.4505, 0.4789], ["Mg", 0.3218, 0.6732, 0.7368], ["Mg", 0.7147, 0.5111, 0.6063], ["Hf", 0.4034, 0.001, 0.6127], ["O", 0.1442, 0.3546, 0.8694], ["O", 0.165, 0.3405, 0.7835], ["O", 0.2792, 0.2767, 0.4725], ["O", 0.9808, 0.0349, 0.5559], ["Mg", 0.6719, 0.8533, 0.8513], ["O", 0.2078, 0.2499, 0.6964], ["Mg", 0.2056, 0.8251, 0.648], ["Mg", 0.9004, 0.8825, 0.6748], ["Mg", 0.6522, 0.0057, 0.6908], ["O", 0.9164, 0.2369, 0.6691]]}, "structure_after_r2scan": {"lattice_angstrom": [[10.99, 0.0, 0.0], [0.0, 10.99, 0.0], [0.0, 0.0, 31.654]], "sites_fractional": [["Si", 0.0079, 0.0238, 0.4299], ["Si", 0.2258, 0.2083, 0.4281], ["Si", 0.9943, 0.4752, 0.4304], ["Si", 0.2797, 0.7727, 0.4406], ["Si", 0.4742, 0.9899, 0.4369], ["Si", 0.7846, 0.2764, 0.4381], ["Si", 0.5155, 0.5281, 0.4328], ["Si", 0.7323, 0.7196, 0.4362], ["Ge", 0.1261, 0.3632, 0.3872], ["Si", 0.3747, 0.1147, 0.3878], ["Ge", 0.12, 0.8647, 0.3964], ["Si", 0.3778, 0.637, 0.3914], ["Ge", 0.622, 0.3692, 0.3968], ["Si", 0.875, 0.1367, 0.389], ["Ge", 0.6247, 0.8751, 0.397], ["Si", 0.8777, 0.6215, 0.3924], ["Si", 0.9978, 0.2481, 0.3437], ["Ge", 0.2439, 0.991, 0.3468], ["Si", 0.9984, 0.7466, 0.3484], ["Ge", 0.2539, 0.5037, 0.3477], ["Si", 0.4995, 0.2483, 0.3484], ["Ge", 0.7489, 0.0008, 0.3488], ["Si", 0.5033, 0.7555, 0.3475], ["Ge", 0.7481, 0.4965, 0.3485], ["Si", 0.1236, 0.1264, 0.3038], ["Si", 0.3764, 0.3736, 0.3038], ["Si", 0.1236, 0.6264, 0.3038], ["Si", 0.3764, 0.8736, 0.3038], ["Si", 0.6236, 0.1264, 0.3038], ["Si", 0.8764, 0.3736, 0.3038], ["Si", 0.6236, 0.6264, 0.3038], ["Si", 0.8764, 0.8736, 0.3038], ["Si", 0.9986, 0.0014, 0.2614], ["Si", 0.2514, 0.2486, 0.2614], ["Si", 0.9986, 0.5014, 0.2614], ["Si", 0.2514, 0.7486, 0.2614], ["Si", 0.4986, 0.0014, 0.2614], ["Si", 0.7514, 0.2486, 0.2614], ["Si", 0.4986, 0.5014, 0.2614], ["Si", 0.7514, 0.7486, 0.2614], ["Ge", 0.1236, 0.3736, 0.218], ["Si", 0.3764, 0.1264, 0.218], ["Ge", 0.1236, 0.8736, 0.218], ["Si", 0.3764, 0.6264, 0.218], ["Ge", 0.6236, 0.3736, 0.218], ["Si", 0.8764, 0.1264, 0.218], ["Ge", 0.6236, 0.8736, 0.218], ["Si", 0.8764, 0.6264, 0.218], ["Si", 0.9986, 0.2486, 0.1736], ["Ge", 0.2514, 0.0014, 0.1736], ["Si", 0.9986, 0.7486, 0.1736], ["Ge", 0.2514, 0.5014, 0.1736], ["Si", 0.4986, 0.2486, 0.1736], ["Ge", 0.7514, 0.0014, 0.1736], ["Si", 0.4986, 0.7486, 0.1736], ["Ge", 0.7514, 0.5014, 0.1736], ["Si", 0.1236, 0.1264, 0.1302], ["Si", 0.3764, 0.3736, 0.1302], ["Si", 0.1236, 0.6264, 0.1302], ["Si", 0.3764, 0.8736, 0.1302], ["Si", 0.6236, 0.1264, 0.1302], ["Si", 0.8764, 0.3736, 0.1302], ["Si", 0.6236, 0.6264, 0.1302], ["Si", 0.8764, 0.8736, 0.1302], ["Si", 0.9991, 0.0041, 0.089], ["Si", 0.2567, 0.248, 0.0827], ["Si", 0.0036, 0.4971, 0.0865], ["Si", 0.2499, 0.7517, 0.087], ["Si", 0.4969, 0.0002, 0.0847], ["Si", 0.7512, 0.2489, 0.0868], ["Si", 0.4951, 0.5038, 0.0903], ["Si", 0.7456, 0.7527, 0.0886], ["Ge", 0.1223, 0.3681, 0.0376], ["Si", 0.3715, 0.1101, 0.0355], ["Ge", 0.1158, 0.8743, 0.0455], ["Si", 0.3778, 0.6266, 0.0451], ["Ge", 0.6274, 0.3889, 0.0484], ["Si", 0.8878, 0.1333, 0.0435], ["Ge", 0.6159, 0.8679, 0.0398], ["Si", 0.8722, 0.6268, 0.0495], ["Si", 0.0193, 0.226, 0.9913], ["Ge", 0.2196, 0.0006, 0.9951], ["Si", 0.976, 0.7598, 0.0061], ["Ge", 0.2648, 0.4984, 0.9971], ["Si", 0.516, 0.3118, 0.9922], ["Ge", 0.7826, 0.9783, 0.006], ["Si", 0.5195, 0.7094, 0.9975], ["Ge", 0.7557, 0.515, 0.001], ["O", 0.5773, 0.4747, 0.9047], ["Mg", 0.7548, 0.3026, 0.6828], ["Mg", 0.466, 0.1007, 0.8363], ["O", 0.4552, 0.7106, 0.9509], ["Hf", 0.277, 0.3677, 0.7333], ["O", 0.4124, 0.1597, 0.6476], ["O", 0.2997, 0.9572, 0.6639], ["O", 0.2647, 0.9157, 0.9509], ["O", 0.7698, 0.7959, 0.5671], ["O", 0.9347, 0.73, 0.7171], ["O", 0.5172, 0.9543, 0.9308], ["O", 0.094, 0.0797, 0.6254], ["Hf", 0.7976, 0.7064, 0.7586], ["O", 0.6107, 0.5611, 0.5546], ["O", 0.7037, 0.8535, 0.7283], ["O", 0.8447, 0.7922, 0.8135], ["O", 0.3972, 0.2312, 0.745], ["O", 0.801, 0.983, 0.6348], ["Mg", 0.102, 0.6421, 0.5119], ["O", 0.4064, 0.4025, 0.9759], ["Mg", 0.7252, 0.0931, 0.8244], ["O", 0.6751, 0.3242, 0.6265], ["O", 0.4963, 0.0097, 0.7254], ["O", 0.015, 0.7702, 0.6383], ["O", 0.375, 0.7723, 0.7911], ["O", 0.0445, 0.6931, 0.9684], ["Hf", 0.8894, 0.1334, 0.7345], ["Hf", 0.6401, 0.3611, 0.8583], ["O", 0.1836, 0.7441, 0.7093], ["O", 0.7956, 0.9749, 0.8677], ["Mg", 0.7809, 0.353, 0.9436], ["Mg", 0.7541, 0.6424, 0.5328], ["O", 0.7193, 0.1357, 0.7144], ["O", 0.5076, 0.7386, 0.8714], ["Mg", 0.9776, 0.4205, 0.5873], ["O", 0.2398, 0.5562, 0.9457], ["O", 0.6667, 0.2584, 0.8019], ["Hf", 0.4625, 0.4662, 0.5395], ["Mg", 0.8807, 0.1535, 0.523], ["Hf", 0.3292, 0.0789, 0.7126], ["O", 0.5858, 0.9776, 0.8095], ["Mg", 0.1707, 0.1834, 0.8341], ["O", 0.8525, 0.5443, 0.5703], ["Hf", 0.6668, 0.935, 0.589], ["Mg", 0.7325, 0.4274, 0.768], ["O", 0.7535, 0.2195, 0.4839], ["O", 0.9526, 0.2956, 0.9524], ["Hf", 0.5199, 0.2553, 0.6079], ["O", 0.5534, 0.0875, 0.5805], ["O", 0.3551, 0.245, 0.8373], ["Mg", 0.99, 0.3879, 0.894], ["Hf", 0.9553, 0.9309, 0.8338], ["O", 0.3327, 0.5139, 0.7835], ["Mg", 0.6196, 0.6486, 0.9151], ["O", 0.5021, 0.8436, 0.5697], ["Mg", 0.3346, 0.2273, 0.5278], ["Hf", 0.0542, 0.6229, 0.6814], ["Mg", 0.8764, 0.6426, 0.8499], ["O", 0.6197, 0.3709, 0.7164], ["O", 0.5106, 0.0638, 0.478], ["O", 0.5972, 0.4888, 0.8156], ["Mg", 0.8398, 0.8678, 0.9175], ["O", 0.9775, 0.9884, 0.7115], ["O", 0.6406, 0.6313, 0.983], ["O", 0.3631, 0.5294, 0.8651], ["O", 0.4194, 0.4059, 0.6034], ["O", 0.7878, 0.7552, 0.4824], ["O", 0.6197, 0.2741, 0.957], ["Hf", 0.5556, 0.5439, 0.6979], ["O", 0.0047, 0.7678, 0.5348], ["Mg", 0.0466, 0.3481, 0.6742], ["Mg", 0.577, 0.2195, 0.7466], ["O", 0.9138, 0.2534, 0.5735], ["Mg", 0.2274, 0.1988, 0.6308], ["Mg", 0.4079, 0.517, 0.9234], ["Hf", 0.2711, 0.4012, 0.8346], ["Hf", 0.5373, 0.8532, 0.7594], ["Hf", 0.3843, 0.8515, 0.9059], ["O", 0.6073, 0.5921, 0.6411], ["O", 0.0875, 0.5188, 0.4678], ["O", 0.7092, 0.5756, 0.7303], ["Hf", 0.9278, 0.1188, 0.6157], ["O", 0.6267, 0.6176, 0.4497], ["O", 0.878, 0.8561, 0.9834], ["O", 0.8878, 0.3829, 0.4486], ["O", 0.2617, 0.8699, 0.5865], ["O", 0.7585, 0.7241, 0.8918], ["O", 0.376, 0.8828, 0.4511], ["O", 0.749, 0.0277, 0.5393], ["Hf", 0.2404, 0.889, 0.8175], ["O", 0.9572, 0.4967, 0.6487], ["O", 0.2063, 0.6202, 0.6411], ["O", 0.295, 0.1152, 0.5736], ["O", 0.8862, 0.3185, 0.7436], ["O", 0.7624, 0.0344, 0.9527], ["O", 0.3624, 0.9724, 0.8583], ["O", 0.8742, 0.5478, 0.7929], ["Hf", 0.608, 0.1002, 0.932], ["Hf", 0.8811, 0.8885, 0.5227], ["O", 0.4591, 0.1693, 0.9964], ["Hf", 0.1066, 0.6906, 0.9091], ["O", 0.9282, 0.9909, 0.4713], ["O", 0.8067, 0.3664, 0.8821], ["O", 0.1174, 0.0222, 0.8402], ["Mg", 0.6152, 0.1406, 0.5176], ["O", 0.11, 0.4727, 0.7181], ["O", 0.2472, 0.9861, 0.7596], ["Mg", 0.5263, 0.6777, 0.5956], ["O", 0.3747, 0.6173, 0.5669], ["Mg", 0.0915, 0.8708, 0.7381], ["O", 0.1142, 0.1201, 0.9765], ["O", 0.241, 0.7675, 0.8738], ["O", 0.5586, 0.9254, 0.6415], ["Mg", 0.3459, 0.778, 0.542], ["O", 0.5968, 0.1729, 0.8755], ["O", 0.1447, 0.3533, 0.6191], ["O", 0.4349, 0.4892, 0.4746], ["O", 0.3758, 0.4881, 0.7013], ["O", 0.5128, 0.2857, 0.54], ["O", 0.0127, 0.5641, 0.8818], ["O", 0.251, 0.7216, 0.4884], ["O", 0.1194, 0.1148, 0.4451], ["O", 0.0977, 0.552, 0.5647], ["O", 0.8851, 0.0687, 0.7938], ["O", 0.4863, 0.7022, 0.7219], ["Mg", 0.9701, 0.6736, 0.588], ["O", 0.6212, 0.7255, 0.7966], ["Mg", 0.0033, 0.4316, 0.7689], ["Mg", 0.1473, 0.0018, 0.5733], ["O", 0.0795, 0.8258, 0.7981], ["O", 0.9956, 0.8241, 0.8891], ["O", 0.2836, 0.4066, 0.5364], ["Hf", 0.4694, 0.6238, 0.8213], ["Hf", 0.2418, 0.4959, 0.5978], ["Mg", 0.2503, 0.4392, 0.4775], ["Mg", 0.318, 0.6521, 0.7349], ["Mg", 0.7164, 0.4927, 0.6052], ["Hf", 0.4022, 0.9836, 0.6107], ["O", 0.1346, 0.3294, 0.8684], ["O", 0.1595, 0.3336, 0.7857], ["O", 0.2811, 0.2659, 0.4705], ["O", 0.9795, 0.0196, 0.5542], ["Mg", 0.6783, 0.832, 0.8454], ["O", 0.2052, 0.2318, 0.6953], ["Mg", 0.2027, 0.8071, 0.6457], ["Mg", 0.9025, 0.8668, 0.6737], ["Mg", 0.6493, 0.987, 0.6891], ["O", 0.915, 0.2222, 0.6681]]}, "definitions": "The barrier for holes is the channel's valence edge less the insulator's, and that for electrons is the insulator's conduction edge less the channel's. By our own rule, the glass's valence edge passes over one filled level for every 20 anions, which in oxides usually puts it 0.2 to 0.7 eV under the highest, and with nitrogen can put it further. Its conduction edge passes over up to as many empty levels that are spread over fewer than ten atoms.", "run_times": ["r²SCAN and HSE06 on the channel's crystal in our DFT code (8 atoms): 120 s on 16 vCPUs (Intel Xeon).", "melt, quench and vibrations of the glass with PET-MAD, 6 runs (113 atoms): 3,678 to 3,972 s each on 4 vCPUs (AMD EPYC).", "r²SCAN relaxation of the glass in our DFT code, 6 runs (113 atoms): 161 to 482 s each on 16 vCPUs (AMD EPYC, Intel Xeon).", "levels of the glass in our DFT code, once with HSE06 and twice with dielectric-dependent PBE0, 6 runs (113 atoms): 420 to 601 s each on 16 vCPUs (AMD EPYC).", "melt and quench of the insulator on the channel with PET-MAD, 10 runs (236 atoms): 1,107 to 2,541 s each on 16 vCPUs (AMD EPYC).", "r²SCAN relaxation of the stack in our DFT code, 10 runs (236 atoms): 178 to 485 s each on 16 vCPUs (AMD EPYC, Intel Xeon)."]}